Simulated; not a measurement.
{"series": "A metal's adatom takes a ligand from the terrace and desorbs (the metal and its face: Ru on Ru(0001); the element that it takes: I; the atoms of that element that it already has: 1; its other ligands, which are O atoms: 0)", "what_changes": "the atoms of that element on the cell's terrace", "about": "These values are gathered from the members' own records, and the series may have further members that aren't given here. A pair of members is compared in the methods that have both. The methods disagree on it if two put it in opposite orders, each by more than any stated margin, and it's otherwise too close to tell if one is within that margin. Signs are counted likewise. A percentage is null where the mean size is within the margin. Agreement between methods doesn't show that they're right.", "quantities": [{"quantity": "the barrier to the ligand's uptake, from the lowest earlier minimum, in eV", "methods_and_checks": ["Plane-wave PAW DFT on slabs in the DFT code, with no zero-point terms. A learned potential proposed the structures, r²SCAN+rVV10 converged them, and any other method is a single point on those. This sort of step hasn't been checked against measurements. In a related check of 14 measured bonds of H, O, Cl and I atoms to metals, r²SCAN+rVV10 overbound by a mean 12% (28% in the four with a halogen), where RPBE erred by 5%. RPBE has no dispersion term, so can put a state that dispersion binds, as it does a large adsorbed molecule, far too high. The methods' agreement is therefore also counted without it. Each member's path starts from just one arrangement. So a difference of several tenths of an eV, or as much as a barrier itself, may only reflect the side from which the ligand comes, or a missed path."], "members": [{"member": "1", "note": "Its own record lists a doubt. One of its adsorbed product's ligands still sits in a hollow of the terrace. The barrier's saddle is that of the approach across the terrace, with the new bond's atoms still 4.2 Å apart. The new bond forms over another saddle than the barrier's, which r²SCAN+rVV10 puts at +0.19 eV from the surface before the step.", "r²SCAN+rVV10": 0.22, "rev-vdW-DF2": 0.21, "RPBE": 0.2}, {"member": "4", "note": "Its own record lists a doubt. Its path ends 0.52 eV above the lowest adsorbed product found.", "r²SCAN+rVV10": 0.27, "rev-vdW-DF2": 0.25, "RPBE": 0.23}], "agreement": {"margin": 0.03, "all methods but RPBE": {"on_each_member's_sign": {"agree": 2, "disagree": 0}, "on_each_pair's_order": {"agree": 1, "disagree": 0}}, "all methods": {"on_each_member's_sign": {"agree": 2, "disagree": 0}, "on_each_pair's_order": {"agree": 0, "disagree": 0, "too_close_to_tell": 1}}, "rev-vdW-DF2 against r²SCAN+rVV10": {"on_each_member's_sign": {"agree": 2, "disagree": 0}, "on_each_pair's_order": {"agree": 1, "disagree": 0}, "mean_difference": -0.015, "mean_absolute_difference_as_percent_of_the_mean_size": 6.1, "mean_absolute_difference_in_changes_between_members_as_percent_of_their_mean_size": 20.0}, "RPBE against r²SCAN+rVV10": {"on_each_member's_sign": {"agree": 2, "disagree": 0}, "on_each_pair's_order": {"agree": 0, "disagree": 0, "too_close_to_tell": 1}, "mean_difference": -0.03, "mean_absolute_difference_as_percent_of_the_mean_size": 12.2, "mean_absolute_difference_in_changes_between_members_as_percent_of_their_mean_size": 40.0}}}, {"quantity": "the reaction energy of the ligand's uptake, to the lowest adsorbed product found, in eV", "methods_and_checks": ["Plane-wave PAW DFT on slabs in the DFT code, with no zero-point terms. A learned potential proposed the structures, r²SCAN+rVV10 converged them, and any other method is a single point on those. This sort of step hasn't been checked against measurements. In a related check of 14 measured bonds of H, O, Cl and I atoms to metals, r²SCAN+rVV10 overbound by a mean 12% (28% in the four with a halogen), where RPBE erred by 5%. RPBE has no dispersion term, so can put a state that dispersion binds, as it does a large adsorbed molecule, far too high. The methods' agreement is therefore also counted without it."], "members": [{"member": "1", "note": "Its own record lists a doubt. One of its adsorbed product's ligands still sits in a hollow of the terrace.", "r²SCAN+rVV10": 0.16, "rev-vdW-DF2": 0.08, "RPBE": 0.01}, {"member": "4", "note": "Its own record lists a doubt.", "r²SCAN+rVV10": -0.33, "rev-vdW-DF2": -0.3, "RPBE": -0.04}], "agreement": {"margin": 0.03, "all methods but RPBE": {"on_each_member's_sign": {"agree": 2, "disagree": 0}, "on_each_pair's_order": {"agree": 1, "disagree": 0}}, "all methods": {"on_each_member's_sign": {"agree": 1, "disagree": 0, "too_close_to_tell": 1}, "on_each_pair's_order": {"agree": 1, "disagree": 0}}, "rev-vdW-DF2 against r²SCAN+rVV10": {"on_each_member's_sign": {"agree": 2, "disagree": 0}, "on_each_pair's_order": {"agree": 1, "disagree": 0}, "mean_difference": -0.025, "mean_absolute_difference_as_percent_of_the_mean_size": 22.4, "mean_absolute_difference_in_changes_between_members_as_percent_of_their_mean_size": 22.4}, "RPBE against r²SCAN+rVV10": {"on_each_member's_sign": {"agree": 1, "disagree": 0, "too_close_to_tell": 1}, "on_each_pair's_order": {"agree": 1, "disagree": 0}, "mean_difference": 0.07, "mean_absolute_difference_as_percent_of_the_mean_size": 89.8, "mean_absolute_difference_in_changes_between_members_as_percent_of_their_mean_size": 89.8}}}, {"quantity": "the desorption energy of the lowest adsorbed product found, in eV", "methods_and_checks": ["Plane-wave PAW DFT on slabs in the DFT code, with no zero-point terms. A learned potential proposed the structures, r²SCAN+rVV10 converged them, and any other method is a single point on those. This sort of step hasn't been checked against measurements. In a related check of 14 measured bonds of H, O, Cl and I atoms to metals, r²SCAN+rVV10 overbound by a mean 12% (28% in the four with a halogen), where RPBE erred by 5%. RPBE has no dispersion term, so can put a state that dispersion binds, as it does a large adsorbed molecule, far too high. The methods' agreement is therefore also counted without it."], "members": [{"member": "1", "note": "Its own record lists a doubt. One of its adsorbed product's ligands still sits in a hollow of the terrace.", "r²SCAN+rVV10": 6.1, "rev-vdW-DF2": 6.24, "RPBE": 4.21}, {"member": "4", "note": "Its own record lists a doubt.", "r²SCAN+rVV10": 5.86, "rev-vdW-DF2": 6.03, "RPBE": 3.78}], "agreement": {"margin": 0.03, "all methods but RPBE": {"on_each_member's_sign": {"agree": 2, "disagree": 0}, "on_each_pair's_order": {"agree": 1, "disagree": 0}}, "all methods": {"on_each_member's_sign": {"agree": 2, "disagree": 0}, "on_each_pair's_order": {"agree": 1, "disagree": 0}}, "rev-vdW-DF2 against r²SCAN+rVV10": {"on_each_member's_sign": {"agree": 2, "disagree": 0}, "on_each_pair's_order": {"agree": 1, "disagree": 0}, "mean_difference": 0.155, "mean_absolute_difference_as_percent_of_the_mean_size": 2.6, "mean_absolute_difference_in_changes_between_members_as_percent_of_their_mean_size": 12.5}, "RPBE against r²SCAN+rVV10": {"on_each_member's_sign": {"agree": 2, "disagree": 0}, "on_each_pair's_order": {"agree": 1, "disagree": 0}, "mean_difference": -1.99, "mean_absolute_difference_as_percent_of_the_mean_size": 33.2, "mean_absolute_difference_in_changes_between_members_as_percent_of_their_mean_size": 79.2}}}, {"quantity": "the reaction energy, to the product in the gas, in eV", "methods_and_checks": ["Plane-wave PAW DFT on slabs in the DFT code, with no zero-point terms. A learned potential proposed the structures, r²SCAN+rVV10 converged them, and any other method is a single point on those. This sort of step hasn't been checked against measurements. In a related check of 14 measured bonds of H, O, Cl and I atoms to metals, r²SCAN+rVV10 overbound by a mean 12% (28% in the four with a halogen), where RPBE erred by 5%. RPBE has no dispersion term, so can put a state that dispersion binds, as it does a large adsorbed molecule, far too high. The methods' agreement is therefore also counted without it."], "members": [{"member": "1", "note": "Its own record lists a doubt. One of its adsorbed product's ligands still sits in a hollow of the terrace.", "r²SCAN+rVV10": 6.26, "rev-vdW-DF2": 6.32, "RPBE": 4.22}, {"member": "4", "note": "Its own record lists a doubt.", "r²SCAN+rVV10": 5.53, "rev-vdW-DF2": 5.73, "RPBE": 3.75}], "agreement": {"margin": 0.03, "all methods but RPBE": {"on_each_member's_sign": {"agree": 2, "disagree": 0}, "on_each_pair's_order": {"agree": 1, "disagree": 0}}, "all methods": {"on_each_member's_sign": {"agree": 2, "disagree": 0}, "on_each_pair's_order": {"agree": 1, "disagree": 0}}, "rev-vdW-DF2 against r²SCAN+rVV10": {"on_each_member's_sign": {"agree": 2, "disagree": 0}, "on_each_pair's_order": {"agree": 1, "disagree": 0}, "mean_difference": 0.13, "mean_absolute_difference_as_percent_of_the_mean_size": 2.2, "mean_absolute_difference_in_changes_between_members_as_percent_of_their_mean_size": 19.2}, "RPBE against r²SCAN+rVV10": {"on_each_member's_sign": {"agree": 2, "disagree": 0}, "on_each_pair's_order": {"agree": 1, "disagree": 0}, "mean_difference": -1.91, "mean_absolute_difference_as_percent_of_the_mean_size": 32.4, "mean_absolute_difference_in_changes_between_members_as_percent_of_their_mean_size": 35.6}}}]}